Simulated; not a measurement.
{"formula": "Nb4V2Mo3", "space_group": "P-3m1", "property": "relaxed structure and formation energy", "method": {"name": "r²SCAN", "program": "dft", "known_error": "On magnetic metals in our tests, it missed measured formation enthalpies by 0.08 eV per atom and volumes by 2% on average. Its competing phases and elements may have used any of our builds. Put on one zero, their energies agreed within 0.13 meV per atom in nine of ten, but about one magnetic run in fifty ended in another state."}, "notes": ["A learned potential took the relaxation's first steps, and DFT finished it. No distortion of lower symmetry was looked for, except any that an order of spins or orbitals brings, so the crystal may be unstable against one.", "The hull is built from a list of measured and predicted phases of these elements, in the same method. Most of those were relaxed by a learned potential and then loosely by DFT, which in a few left the potential's cell as it was.", "In our tests the cohesive energies of 22 transition metals missed by 0.4 eV per atom on average, and a compound carries its elements' errors in proportion.", "The states at the Fermi level are averaged over about 0.1 eV.", "A label such as Nb1 counts that element's sites, in the structure's order.", "The formation energy is relative to bcc Nb, bcc V and bcc Mo.", "Our list of phases has no other structure of this formula, so none was compared.", "r²SCAN can give a metal moments that are too large, or that the real one lacks, and can choose the wrong order."], "caution": "Some of these results are doubtful; see the notes after them.", "structure": {"cell": {"a": 4.51, "c": 8.278}, "sites": [["Nb", "2c", 0, 0, 0.3294], ["Nb", "2d", "1/3", "2/3", 0.1099], ["V", "2d", "1/3", "2/3", 0.7699], ["Mo", "1a", 0, 0, 0], ["Mo", "2d", "1/3", "2/3", 0.448]], "relaxed_in": "r²SCAN", "before_relaxation": {"source": "a calculated one from the Alexandria database", "space_group": "P-3m1", "cell": {"a": 4.548, "c": 8.233}, "sites": [["Nb", "2c", 0, 0, 0.3288], ["Nb", "2d", "1/3", "2/3", 0.1105], ["V", "2d", "1/3", "2/3", 0.7704], ["Mo", "1a", 0, 0, 0], ["Mo", "2d", "1/3", "2/3", 0.4489]]}}, "values": {"formation_energy_eV_per_atom": -0.059, "energy_above_hull_meV_per_atom": 56, "cohesive_energy_eV_per_atom": 5.83, "band_gap_eV": 0.0, "states_at_fermi_level_per_eV_per_atom": 0.9, "unenhanced_sommerfeld_coefficient_mJ_per_K2_per_mol_of_atoms": 2.12, "density_g_per_cm3": 8.67, "volume_Å3_per_atom": 16.2, "magnetic_order": "ferromagnetic", "kind_of_order_is_decided_in_this_method": false, "net_moment_μB_per_formula_unit": 1.84, "dimensions_of_bonding": 3, "is_polar": false, "nearest_neighbours_Å": {"V–Mo": 2.66, "Nb–Mo": 2.73}, "neighbours": {"Nb1": "7 Mo (1 at 2.73, 3 at 2.78 and 3 at 3.19 Å), 3 V at 2.73 Å and 4 Nb (1 at 2.82 and 3 at 3.17 Å)", "Nb2": "4 Mo (3 at 2.76 and 1 at 2.80 Å), 4 V (3 at 2.79 and 1 at 2.81 Å) and 6 Nb (3 at 3.17 and 3 at 3.18 Å)", "V": "7 Mo (1 at 2.66, 3 at 3.17 and 3 at 3.23 Å) and 7 Nb (3 at 2.73, 3 at 2.79 and 1 at 2.81 Å)", "Mo1": "8 Nb (2 at 2.73 and 6 at 2.76 Å) and 6 V at 3.23 Å", "Mo2": "4 V (1 at 2.66 and 3 at 3.17 Å), 3 Mo at 2.74 Å and 7 Nb (3 at 2.78, 1 at 2.80 and 3 at 3.19 Å)"}, "lowest_mixture_of_other_formulas": [{"formula": "Nb2V3Mo", "space_group": "R-3m", "share_of_atoms": 0.444, "formation_energy_eV_per_atom": -0.1, "structure_is_from": "Alexandria"}, {"formula": "Nb5Mo4", "space_group": "P-3m1", "share_of_atoms": 0.333, "formation_energy_eV_per_atom": -0.125, "structure_is_by_analogy": true}, {"formula": "NbMo", "space_group": "Pm-3m", "share_of_atoms": 0.222, "formation_energy_eV_per_atom": -0.13, "structure_is_from": "OQMD"}], "energy_above_that_mixture_meV_per_atom": 56}, "notes_on_the_results": {"notes": ["The magnetic order is undecided, since the lowest states are too close to rank with confidence."]}, "run_times": {"relaxation_and_ground_state": ["The learned potential PET-OMat, first guess at the structure, which DFT may not use (9 atoms): 8 s on 4 vCPUs (AMD EPYC).", "r²SCAN single point, 6 runs (9 atoms): from 5 s (243 k-points, light settings) to 13 s (8×8×8 k-mesh, spin-polarised, light settings) on 4 vCPUs (AMD EPYC), summing to 57 s.", "r²SCAN single point, 10 runs (spin-polarised): from 11 s (18 atoms, 144 k-points, light settings) to 53 s (36 atoms, 128 k-points, light settings) on 16 vCPUs, summing to 3.7 min.", "r²SCAN relaxation, 2 runs (9 atoms, 320 k-points, spin-polarised, 6 steps): 13 to 18 s each on 16 vCPUs (AMD EPYC).", "r²SCAN single point with band energies (9 atoms, 726 k-points, bands at 208 k-points, spin-polarised): 15 s on 16 vCPUs (AMD EPYC).", "Together these used 76 vCPU-minutes."]}}